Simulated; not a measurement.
{"formula": "K3ThCl7", "space_group": "Cm", "property": "relaxed structure and formation energy", "method": {"name": "r²SCAN+rVV10", "program": "our DFT code"}, "notes": ["A learned potential took the relaxation's first steps, and DFT finished it. No distortion of lower symmetry was looked for, except any that an order of spins or orbitals brings, so the crystal may be unstable against one.", "The values with spin–orbit coupling rest on a further run, with no atom moved. All the others leave it out. In our tests on ThN and ThTe, the coupling raised the formation energy by 0.01 eV per atom in our DFT code, but by 0.06 and 0.03 in VASP.", "The hull is built from a list of measured and predicted phases of these elements, in the same method. Most of those were relaxed by a learned potential and then loosely by DFT, which in a few left the potential's cell as it was.", "In our tests the cohesive energies of Th to Cm missed by up to 1 eV per atom.", "A label such as K1 counts that element's sites, in the structure's order.", "The formation energy is relative to bcc K, fcc Th and Cl₂ molecules.", "Our list of phases has no other structure of this formula, so none was compared.", "Thorium has no stable isotope, so this crystal is radioactive.", "The gap of a halide in r²SCAN+rVV10 is typically 25 to 35% too narrow, by our tests."], "structure": {"cell": {"a": 10.406, "b": 9.785, "c": 8.306, "beta": 123.41}, "sites": [["K", "2a", 0, 0, 0], ["K", "4b", 0.0093, 0.2693, 0.5115], ["Th", "2a", 0.4459, 0, 0.9679], ["Cl", "2a", 0.1227, 0, 0.7332], ["Cl", "2a", 0.3506, 0, 0.2207], ["Cl", "2a", 0.6478, 0, 0.8507], ["Cl", "4b", 0.1388, 0.3079, 0.2343], ["Cl", "4b", 0.3631, 0.2349, 0.7501]], "relaxed_in": "r²SCAN+rVV10", "before_relaxation": {"source": "a calculated one from the Alexandria database", "space_group": "Cm", "cell": {"a": 10.599, "b": 10.153, "c": 8.483, "beta": 123.8}, "sites": [["K", "2a", 0, 0, 0], ["K", "4b", 0.0112, 0.271, 0.5296], ["Th", "2a", 0.4521, 0, 0.988], ["Cl", "2a", 0.1307, 0, 0.7443], ["Cl", "2a", 0.3524, 0, 0.2311], ["Cl", "2a", 0.6486, 0, 0.8705], ["Cl", "4b", 0.1409, 0.3157, 0.2518], ["Cl", "4b", 0.3692, 0.2295, 0.7741]]}}, "values": {"formation_energy_eV_per_atom": -2.439, "energy_above_hull_meV_per_atom": 32, "cohesive_energy_eV_per_atom": 4.1, "band_gap_eV": 4.72, "gap_is_direct": false, "least_direct_gap_eV": 4.75, "density_g_per_cm3": 2.81, "volume_Å3_per_atom": 32.09, "magnetic_order": "none", "formation_energy_with_spin_orbit_eV_per_atom": -2.439, "band_gap_with_spin_orbit_eV": 4.64, "least_direct_gap_with_spin_orbit_eV": 4.65, "dimensions_of_bonding": 3, "is_polar": true, "nearest_neighbours_Å": {"Th–Cl": 2.75, "K–Cl": 3.04}, "neighbours": {"K1": "7 Cl at 3.05 to 3.44 Å", "K2": "7 Cl at 3.04 to 3.31 Å", "Th": "7 Cl at 2.75 to 2.81 Å", "Cl1, Cl2, Cl3 and Cl5": "1 Th at 2.75 to 2.81 Å and 3 K at 3.04 to 3.26 Å", "Cl4": "1 Th at 2.75 Å and 3 K (1 at 3.27, 1 at 3.31 and 1 at 3.44 Å)"}, "lowest_mixture_of_other_formulas": [{"formula": "K2ThCl6", "space_group": "P3", "share_of_atoms": 0.818, "formation_energy_eV_per_atom": -2.512, "structure_is_from": "our own calculations"}, {"formula": "KCl", "space_group": "Fm-3m", "share_of_atoms": 0.182, "formation_energy_eV_per_atom": -2.288, "structure_is_from": "the Materials Project"}], "energy_above_that_mixture_meV_per_atom": 32}, "notes_on_the_results": {"notes": ["The relaxed crystal is itself among the listed phases, one from Alexandria.", "No moments survive from a start with parallel spins.", "The band gap is indirect, from the zone-boundary point k = (0, 0, 0.5) to Γ. The least direct gap lies at Γ. Here k is in the reciprocal axes of the conventional cell."], "on_the_method": {"known_error": "On compounds with a large volume per atom in our tests, it missed measured formation enthalpies by 0.06 eV per atom and volumes by 1.7% on average. Its competing phases and elements may have used any of our builds. Put on one zero, their energies agreed within 0.13 meV per atom in nine of ten, but about one magnetic run in fifty ended in another state."}}, "run_times": {"relaxation_and_ground_state": ["The learned potential PET-MAD, first guess at the structure, which DFT may not use (11 atoms): 24 s on 4 vCPUs (AMD EPYC).", "Our DFT code, r²SCAN+rVV10 single point, 2 runs (11 atoms): 14 s (16 k-points) and 19 s (32 k-points, spin-polarised) on 4 vCPUs (Intel Xeon).", "Our DFT code, r²SCAN+rVV10 single point (11 atoms, 120 k-points): 6 s on 16 vCPUs (AMD EPYC).", "Our DFT code, r²SCAN+rVV10 relaxation (11 atoms, 32 k-points, 6 steps): 11 s on 16 vCPUs (Intel Xeon).", "Our DFT code, r²SCAN+rVV10 single point with band energies (11 atoms, 32 k-points, bands at 81 k-points): 9 s on 16 vCPUs (AMD EPYC).", "Our DFT code, r²SCAN+rVV10 single point with band energies (11 atoms, 32 k-points, bands at 21 k-points): 26 s on 4 vCPUs (Intel Xeon).", "Our DFT code, r²SCAN+rVV10+SOC single point with band energies (11 atoms, 16 k-points, bands at 11 k-points): 7 s on 16 vCPUs (AMD EPYC).", "Together these used 14 vCPU-minutes."]}}